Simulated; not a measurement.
{"formula": "Ba6Sb2PN", "space_group": "P2_1/c", "property": "refractive index and optical absorption", "method": {"name": "r²SCAN+rVV10 by independent particles, moved to HSE06's gap, without excitons, local fields, phonons or spin–orbit coupling", "program": "dft", "known_error": "In our tests on 54 crystals with direct gaps over 1.2 eV, it missed the refractive index measured below the gap by 3% on average, while Abbe numbers were about a quarter too high, and absorption near the edge was often only half the measured."}, "notes": ["If p, d or f levels of Sb form a band edge, spin–orbit coupling mixes them, which can brighten a weak or forbidden transition, though not one that parity forbids, and can shrink the spread between polarisations.", "The onsets share the error of HSE06's gap. In our tests on 150 semiconductors to which it gave 1 to 4 eV, HSE06 missed the measured gap by 0.3 eV on average, and was up to about 1 eV too narrow in ionic ones.", "The remaining notes are on the crystal's structure and ground state.", "Without spin–orbit coupling, a narrow gap in r²SCAN+rVV10 of a compound of Sb, Te, Hg or Tl can be too wide as well as too narrow."], "caution": "Some of these results are doubtful; see the notes after them.", "structure": {"cell": {"a": 7.938, "b": 8.264, "c": 13.902, "beta": 124.57}, "sites": [["Ba", "4e", 0.1838, 0.0258, 0.265], ["Ba", "4e", 0.2566, 0.6872, 0.0422], ["Ba", "4e", 0.36, 0.2144, 0.0447], ["Sb", "4e", 0.2666, 0.0564, 0.7504], ["P", "2a", 0, 0, 0], ["N", "2d", 0.5, 0, 0.5]], "relaxed_in": "r²SCAN+rVV10", "starting_structure": "a calculated one from the Alexandria database"}, "values": {"refractive_index_at_long_wavelengths": 2.76, "electronic_permittivity": 7.64, "refractive_index_at_589_nm": 3.49, "refractive_index_at_589_nm_by_polarisation": {"at 11° from a": 3.4, "at 23° from c": 3.47, "along b": 3.59}, "birefringence_at_long_wavelengths": 0.072, "birefringence_at_589_nm": 0.196, "abbe_number": null, "onset_of_direct_absorption_at_1_per_μm_eV": 1.8, "onset_above_band_gap_eV": 0.44, "onset_of_direct_absorption_at_10_per_μm_eV": 2.28, "direct_absorption_at_589_nm_per_μm": 5.7, "efficiency_of_an_ideal_solar_cell_0.5_μm_thick_by_direct_absorption_percent": 21.2}, "ground_state": {"method": "r²SCAN+rVV10", "program": "dft", "energy_above_hull_meV_per_atom": 64, "magnetic_order": "none"}, "notes_on_the_results": {"notes": ["Every transition is moved up by 0.47 eV, which makes the least direct gap 1.36 eV, as in HSE06. That is also its band gap.", "The transition across r²SCAN+rVV10's least direct gap, at Γ, is weak: its Kane energy 2|p|²/m is 0.04 eV, as a mean over polarisations. That is summed over the 2 transitions within about 0.03 eV of the lowest. The first transition at that point whose mean Kane energy is 1 eV or more lies 1.14 eV higher.", "Direct absorption that is under 1 per μm, but can still matter in a thick piece, begins at the least direct gap of 1.36 eV.", "Some polarisation reaches 1 per μm at 1.77 eV, and at 1.85 eV all of them do, a spread of 0.08 eV. The first polarisation lies at 45° from c and the last along a, 78° apart.", "Up to 8 eV, the mean ε₂, smoothed by 0.1 eV, has a peak of 12 at 3.1 eV.", "Light of 589 nm lies above the direct gap, so the index there is the real part of a complex one, which we haven't tested and which can change fast with the wavelength. The mean index rises by 0.4498 from 656 to 486 nm, for an Abbe number of 5.5, which doesn't count, since the crystal absorbs at or near those wavelengths.", "Sunlight (AM1.5G) offers 34.3 mA/cm² above the band gap of 1.36 eV, of which a film 500 nm thick on a mirror, with no reflection at its front, absorbs 21.9. With only the radiative loss of a perfect absorber with that gap, a film's efficiency would be 21.2%."]}, "run_times": {"this_property": ["HSE06 single point with band energies (20 atoms, 18 k-points, bands at 6 k-points): 41 s on 32 vCPUs (AMD EPYC).", "r²SCAN+rVV10 single point with independent-particle optics (20 atoms, 54 k-points, 286 bands, k·p interpolation between the k-points): 75 s on 16 vCPUs (AMD EPYC).", "r²SCAN+rVV10 single point with independent-particle optics (20 atoms, 54 k-points, 1 k-point for the optics, 95 empty bands): 40 s on 16 vCPUs (AMD EPYC).", "Together these used 53 vCPU-minutes."]}}